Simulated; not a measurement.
{"material": "amorphous Sc₀.₇Zn₀.₃O₁.₃₅ on monolayer WS₂", "family": "amorphous insulators on monolayer channels", "design": {"channel": "WS2", "host": "Sc", "guest": "Zn", "share": 0.3, "nitrogen": 0}, "what": "one cell of amorphous Sc₀.₇Zn₀.₃O₁.₃₅", "formula": "Sc34Zn15O66", "method": "Quenched from the melt with the learned potential PET-MAD, which also gave the vibrations, and relaxed with its cell in r²SCAN (our DFT code). The gap with vibrations is from one snapshot, so its difference from the gap at rest is noisy. A gap is at Γ. It passes over one filled level for every 20 anions, and up to as many empty ones that are spread over fewer than ten atoms. Our DFT code is version 0.2.0, and VASP is version 6.6.1, in our patched build r10. PET-MAD gives forces in two ways, as the gradient of its energy and by a quicker direct prediction, which needn't agree with it. This cell was quenched with the gradient, and the glasses in the method's own check against measurements with the direct forces. The optical permittivity is from r²SCAN in VASP.", "check_against_measurements": {"summary": "This method failed its check, against 20 barriers for holes by photoemission on MoS₂ and WS₂ of one or more layers. A change of insulator was 1.31 eV off (root mean square), where 0.5 was allowed and predicting no change gives 1.28. The values were 1.0 eV off, and the worst, one each of TiO₂ and ZnO, 2.5 eV. Three changes of channel on silica were 0.95 eV off, against 0.57. Six conduction edges by internal photoemission were from 0.4 eV too low to 1.4 eV too high. These figures are from before hydrogen was tethered to the anions in the melt. The channel's gap, which the barrier for electrons subtracts, is unchecked, as are the density, the permittivity and the bonds.", "properties": {}}, "caveats": ["By our own rule, a cell is partly crystallised if its cations' strongest Bragg peak is over half a perfect crystal's. Glassy ones have 0.15 to 0.4 of it, and some lie between.", "The hybrid's gaps of these glasses can miss those of real films by about 2 eV either way. Silica's is 9.9 eV against a measured 8.9 (Afanas'ev and Stesmans, 2000)."], "quench_ps": 15.0, "partly_crystallised": false, "density_g_cm3": 4.236, "optical_permittivity_zz": 4.185, "gap_ev": {"r2scan": 3.708, "hse06": 4.811, "dielectric_dependent_pbe0": 5.448, "dielectric_dependent_pbe0_with_vibrations": 5.207}, "cations": {"Sc": {"anions_around": 5.853, "median_bond_angstrom": 2.114}, "Zn": {"anions_around": 4.0, "median_bond_angstrom": 2.002}}, "largest_force_left_ev_angstrom": 0.034, "structure_from_learned_potential": {"lattice_angstrom": [[11.194, 0.0, 0.0], [0.0, 11.194, 0.0], [0.0, 0.0, 11.194]], "sites_fractional": [["Sc", 0.0937, 0.1767, 0.3215], ["O", 0.5539, 0.4073, 0.7318], ["O", 0.1328, 0.1831, 0.9809], ["O", 0.4426, 0.2466, 0.5116], ["O", 0.5011, 0.4456, 0.9974], ["O", 0.131, 0.641, 0.7187], ["Sc", 0.1612, 0.6058, 0.5453], ["Sc", 0.9811, 0.67, 0.3441], ["O", 0.3083, 0.4363, 0.844], ["Zn", 0.6131, 0.0353, 0.6144], ["O", 0.5165, 0.1458, 0.7236], ["O", 0.1062, 0.9921, 0.3981], ["Zn", 0.9937, 0.0857, 0.9913], ["Zn", 0.7362, 0.1951, 0.8518], ["Zn", 0.141, 0.8975, 0.5444], ["O", 0.696, 0.2949, 0.4503], ["O", 0.4433, 0.9844, 0.0236], ["Zn", 0.2192, 0.9229, 0.2756], ["Zn", 0.338, 0.1659, 0.249], ["O", 0.1311, 0.4271, 0.5969], ["Sc", 0.9629, 0.4245, 0.2812], ["Sc", 0.9281, 0.5941, 0.002], ["O", 0.253, 0.2911, 0.3427], ["O", 0.6544, 0.1552, 0.2003], ["Sc", 0.7312, 0.4907, 0.7826], ["Sc", 0.3682, 0.8229, 0.6716], ["O", 0.0454, 0.3029, 0.7767], ["O", 0.3521, 0.5083, 0.5738], ["O", 0.4807, 0.691, 0.0531], ["O", 0.3517, 0.6826, 0.8373], ["O", 0.9128, 0.1233, 0.593], ["O", 0.9952, 0.7439, 0.928], ["Zn", 0.1811, 0.2203, 0.8158], ["O", 0.6067, 0.6167, 0.8404], ["Sc", 0.3596, 0.1028, 0.6484], ["Sc", 0.3475, 0.5563, 0.9917], ["O", 0.9864, 0.2881, 0.4268], ["O", 0.9074, 0.1023, 0.2928], ["O", 0.5463, 0.7706, 0.4121], ["Sc", 0.4409, 0.5563, 0.7425], ["Sc", 0.9177, 0.3549, 0.8963], ["O", 0.7164, 0.876, 0.5908], ["Sc", 0.5838, 0.002, 0.1401], ["O", 0.6434, 0.5944, 0.2116], ["O", 0.7803, 0.4758, 0.9652], ["O", 0.3936, 0.5898, 0.3101], ["Sc", 0.9724, 0.9329, 0.2685], ["Sc", 0.6324, 0.5798, 0.0183], ["O", 0.9657, 0.5782, 0.1786], ["O", 0.0678, 0.4452, 0.9725], ["Sc", 0.1704, 0.3376, 0.0756], ["Sc", 0.0375, 0.264, 0.6028], ["Sc", 0.5658, 0.0269, 0.8738], ["Sc", 0.8654, 0.9701, 0.6943], ["O", 0.8113, 0.8137, 0.7943], ["Sc", 0.2857, 0.345, 0.5161], ["O", 0.4458, 0.9625, 0.5645], ["O", 0.0156, 0.867, 0.6603], ["Sc", 0.8443, 0.8694, 0.9591], ["Sc", 0.2336, 0.6525, 0.2346], ["Sc", 0.1238, 0.4817, 0.7863], ["O", 0.0932, 0.7905, 0.2492], ["Sc", 0.4628, 0.2964, 0.8477], ["O", 0.7978, 0.3268, 0.7642], ["O", 0.8436, 0.5351, 0.3725], ["O", 0.3493, 0.242, 0.0892], ["O", 0.2665, 0.7608, 0.5269], ["O", 0.5242, 0.3444, 0.2662], ["O", 0.3484, 0.8177, 0.2667], ["O", 0.7816, 0.7108, 0.0349], ["O", 0.6, 0.51, 0.4754], ["O", 0.2077, 0.2011, 0.5989], ["O", 0.0441, 0.2897, 0.1899], ["O", 0.9586, 0.9981, 0.8501], ["O", 0.8069, 0.3568, 0.2269], ["Zn", 0.5742, 0.3574, 0.5675], ["Sc", 0.6506, 0.7609, 0.7276], ["O", 0.8618, 0.2066, 0.9874], ["Zn", 0.1091, 0.8098, 0.0382], ["Zn", 0.37, 0.421, 0.262], ["Zn", 0.8182, 0.5817, 0.5238], ["O", 0.3313, 0.1584, 0.8383], ["O", 0.9633, 0.9434, 0.0926], ["Zn", 0.7611, 0.7294, 0.2009], ["Zn", 0.4248, 0.9064, 0.4032], ["O", 0.6927, 0.9724, 0.0001], ["O", 0.2449, 0.9594, 0.6881], ["O", 0.6785, 0.0576, 0.4436], ["O", 0.2476, 0.704, 0.0597], ["O", 0.9844, 0.6653, 0.5287], ["O", 0.5814, 0.2072, 0.9488], ["O", 0.9359, 0.5306, 0.8062], ["O", 0.2661, 0.4815, 0.1374], ["Sc", 0.9554, 0.6999, 0.7242], ["Sc", 0.3783, 0.8147, 0.9579], ["O", 0.4986, 0.8739, 0.8059], ["O", 0.7662, 0.6251, 0.6673], ["Zn", 0.1133, 0.9277, 0.8016], ["O", 0.7159, 0.0478, 0.7656], ["Sc", 0.6784, 0.4501, 0.3233], ["O", 0.1283, 0.5644, 0.3602], ["Sc", 0.4638, 0.6196, 0.4785], ["Sc", 0.6925, 0.8753, 0.4156], ["Sc", 0.5059, 0.7216, 0.2318], ["Sc", 0.8296, 0.1747, 0.4484], ["O", 0.635, 0.8592, 0.2264], ["O", 0.4972, 0.6948, 0.6395], ["O", 0.8506, 0.8118, 0.3313], ["O", 0.4563, 0.0544, 0.301], ["Sc", 0.8201, 0.1993, 0.1599], ["Zn", 0.5282, 0.2953, 0.0953], ["O", 0.2172, 0.921, 0.9471], ["Sc", 0.5627, 0.1878, 0.3703], ["Sc", 0.2834, 0.0817, 0.0129], ["O", 0.1979, 0.0713, 0.1908]]}, "structure_after_r2scan": {"lattice_angstrom": [[11.065, -0.152, 0.156], [-0.152, 11.077, -0.01], [0.156, -0.01, 11.406]], "sites_fractional": [["Sc", 0.0934, 0.1848, 0.3304], ["O", 0.5664, 0.4048, 0.7282], ["O", 0.1351, 0.1908, 0.9743], ["O", 0.4395, 0.2366, 0.514], ["O", 0.5047, 0.4427, 0.9895], ["O", 0.1362, 0.6587, 0.7055], ["Sc", 0.1582, 0.6095, 0.5349], ["Sc", 0.974, 0.6773, 0.3452], ["O", 0.3089, 0.4181, 0.8441], ["Zn", 0.6129, 0.0336, 0.6159], ["O", 0.5195, 0.1473, 0.72], ["O", 0.1176, 0.0002, 0.4003], ["Zn", 0.9903, 0.0983, 0.9793], ["Zn", 0.7409, 0.1951, 0.854], ["Zn", 0.126, 0.9458, 0.5553], ["O", 0.691, 0.2963, 0.4462], ["O", 0.4355, 0.9811, 0.0256], ["Zn", 0.229, 0.9249, 0.2778], ["Zn", 0.3327, 0.1579, 0.2438], ["O", 0.1326, 0.4355, 0.5966], ["Sc", 0.9646, 0.43, 0.2822], ["Sc", 0.933, 0.6057, 0.0022], ["O", 0.2579, 0.2856, 0.3484], ["O", 0.66, 0.1386, 0.2063], ["Sc", 0.741, 0.4935, 0.7816], ["Sc", 0.3604, 0.8113, 0.6739], ["O", 0.0544, 0.3173, 0.7821], ["O", 0.3672, 0.4908, 0.5846], ["O", 0.4838, 0.6885, 0.0553], ["O", 0.3494, 0.6655, 0.8424], ["O", 0.9109, 0.1272, 0.5945], ["O", 0.0012, 0.7657, 0.9427], ["Zn", 0.2028, 0.2501, 0.8179], ["O", 0.612, 0.6165, 0.8393], ["Sc", 0.3586, 0.098, 0.6518], ["Sc", 0.3527, 0.5504, 0.992], ["O", 0.9898, 0.2967, 0.4347], ["O", 0.9131, 0.1058, 0.3093], ["O", 0.5517, 0.7647, 0.4124], ["Sc", 0.4497, 0.5487, 0.7434], ["Sc", 0.9221, 0.3626, 0.9008], ["O", 0.7195, 0.8776, 0.5896], ["Sc", 0.5771, 0.9935, 0.1402], ["O", 0.6462, 0.5886, 0.2059], ["O", 0.7853, 0.4813, 0.962], ["O", 0.3925, 0.5809, 0.3151], ["Sc", 0.9786, 0.9452, 0.2556], ["Sc", 0.6367, 0.5828, 0.0148], ["O", 0.9602, 0.5847, 0.1772], ["O", 0.0711, 0.4585, 0.9735], ["Sc", 0.1694, 0.3402, 0.0723], ["Sc", 0.0313, 0.2732, 0.6151], ["Sc", 0.5576, 0.0253, 0.8759], ["Sc", 0.8619, 0.9744, 0.6955], ["O", 0.8132, 0.8101, 0.7937], ["Sc", 0.2872, 0.3382, 0.5202], ["O", 0.4455, 0.9557, 0.5695], ["O", 0.01, 0.8744, 0.6597], ["Sc", 0.8394, 0.8778, 0.9568], ["Sc", 0.2373, 0.6463, 0.2336], ["Sc", 0.1271, 0.4996, 0.7839], ["O", 0.0933, 0.7997, 0.2336], ["Sc", 0.4705, 0.2903, 0.8426], ["O", 0.8094, 0.3283, 0.7653], ["O", 0.8411, 0.5391, 0.3726], ["O", 0.3456, 0.2378, 0.0906], ["O", 0.3013, 0.7384, 0.5167], ["O", 0.5257, 0.3341, 0.2585], ["O", 0.3493, 0.8084, 0.2686], ["O", 0.7817, 0.7155, 0.0335], ["O", 0.5987, 0.5087, 0.4661], ["O", 0.2037, 0.2012, 0.6118], ["O", 0.0512, 0.2939, 0.1959], ["O", 0.955, 0.0006, 0.8497], ["O", 0.8123, 0.3436, 0.233], ["Zn", 0.57, 0.3535, 0.5654], ["Sc", 0.6508, 0.7634, 0.7277], ["O", 0.8576, 0.2157, 0.9894], ["Zn", 0.1195, 0.8033, 0.0541], ["Zn", 0.3698, 0.4128, 0.2644], ["Zn", 0.7567, 0.5722, 0.5096], ["O", 0.3357, 0.1491, 0.8406], ["O", 0.9198, 0.9876, 0.1009], ["Zn", 0.7666, 0.731, 0.1984], ["Zn", 0.4142, 0.8845, 0.417], ["O", 0.6784, 0.9645, 0.9939], ["O", 0.2386, 0.9492, 0.688], ["O", 0.6759, 0.0588, 0.447], ["O", 0.2535, 0.6958, 0.0611], ["O", 0.9922, 0.6783, 0.5196], ["O", 0.5813, 0.205, 0.9479], ["O", 0.9428, 0.5441, 0.8042], ["O", 0.2714, 0.4776, 0.1406], ["Sc", 0.9491, 0.7008, 0.6968], ["Sc", 0.3786, 0.8094, 0.9587], ["O", 0.4892, 0.8696, 0.8061], ["O", 0.7708, 0.6248, 0.6582], ["Zn", 0.1041, 0.9065, 0.8122], ["O", 0.7123, 0.0456, 0.77], ["Sc", 0.6787, 0.4405, 0.3112], ["O", 0.1212, 0.5668, 0.3538], ["Sc", 0.454, 0.6202, 0.4832], ["Sc", 0.6948, 0.8785, 0.4141], ["Sc", 0.5107, 0.7132, 0.2345], ["Sc", 0.8296, 0.1833, 0.4518], ["O", 0.6369, 0.8558, 0.2267], ["O", 0.5017, 0.6898, 0.6427], ["O", 0.8536, 0.8202, 0.3258], ["O", 0.4452, 0.0463, 0.3029], ["Sc", 0.8285, 0.1804, 0.1628], ["Zn", 0.5231, 0.2953, 0.089], ["O", 0.2167, 0.9134, 0.9463], ["Sc", 0.5593, 0.1773, 0.3688], ["Sc", 0.2765, 0.0786, 0.0088], ["O", 0.1833, 0.0642, 0.187]]}, "run_times": ["r²SCAN and HSE06 on the channel in our DFT code, 2 runs (3 to 12 atoms): 22 to 28 s each on 16 vCPUs (AMD EPYC, Intel Xeon).", "melt and quench of the film with PET-MAD, 16 runs (139 atoms): 829 to 2,137 s each on 4 vCPUs (AMD EPYC, Intel Xeon).", "relaxation of the sheet on the film with PET-MAD and D3, 16 runs (175 atoms): 298 to 746 s each on 4 vCPUs (AMD EPYC, Intel Xeon).", "r²SCAN+rVV10 relaxation of the stack in our DFT code, 16 runs (175 atoms): 51 to 235 s each on 16 vCPUs (AMD EPYC, Intel Xeon).", "melt, quench and vibrations of the glass with PET-MAD, on its energy's gradient, 6 runs (115 atoms): 3,358 to 3,788 s each on 4 vCPUs (AMD EPYC).", "r²SCAN relaxation of the glass in our DFT code, 6 runs (115 atoms): 140 to 652 s each on 16 vCPUs (AMD EPYC, Intel Xeon).", "levels of the glass in our DFT code, once with HSE06 and twice with dielectric-dependent PBE0, 6 runs (115 atoms): 380 to 1,205 s each on 16 vCPUs (AMD EPYC, Intel Xeon)."]}